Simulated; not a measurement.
{"series": "on α-cristobalite SiO₂(101) with 4.9 single silanols per nm²: first SiMe₂(NMe₂)₂ binds at O–H and loses NMe₂ as HNMe₂; and in this step the radical H takes a hydrogen from the grafted group's L", "what_changes": "which ligand L reacts", "about": "These values are gathered from the members' own records, and the series may have further members that aren't given here. A pair of members is compared in the methods that have both. The methods disagree on it if two put it in opposite orders, each by more than any stated margin, and it's otherwise too close to tell if one is within that margin. Signs are counted likewise. A percentage is null where the mean size is within the margin. Agreement between methods doesn't show that they're right.", "quantities": [{"quantity": "the barrier from the lowest earlier minimum on the surface to the saddle, in eV", "methods_and_checks": ["Plane-wave PAW DFT on slabs in the DFT code, with no zero-point terms. A learned potential proposed the structures, r²SCAN+rVV10 converged them, and any other method is a single point on those. This sort of step hasn't been checked against measurements. Where 17 of our saddles' energies from the gas were set against experiments, mostly for small molecules on silicon and metals, r²SCAN+rVV10 was off by 0.38 eV on average (70% of their mean size), and too low in 16. On the same structures the error was 0.30 eV (55%) in rev-vdW-DF2, 0.28 eV (51%) in RPBE. RPBE has no dispersion term, so can put a state that dispersion binds, as it does a large adsorbed molecule, far too high. The methods' agreement is therefore also counted without it. A value “on a cluster” is a hybrid's on the slab, corrected to the named method on a cluster that is cut from it, and so isn't independent of that hybrid's."], "members": [{"member": "Me", "note": "Its radical was aimed by rule, with no wider search.", "r²SCAN+rVV10": 0.3, "CCSD(T) on a cluster": 0.51, "HSE06-D3(BJ)": 0.42, "rev-vdW-DF2": 0.22, "RPBE": 0.22, "ωB97M-V": 0.49}, {"member": "NMe₂", "note": "Its radical was aimed by rule, with no wider search.", "r²SCAN+rVV10": 0.06, "rev-vdW-DF2": -0.01, "RPBE": -0.01}]}, {"quantity": "the largest rise on the whole way from the reactants to the products, any desorption included, in eV", "methods_and_checks": ["Plane-wave PAW DFT on slabs in the DFT code, with no zero-point terms. A learned potential proposed the structures, r²SCAN+rVV10 converged them, and any other method is a single point on those. This sort of step hasn't been checked against measurements. Where 17 of our saddles' energies from the gas were set against experiments, mostly for small molecules on silicon and metals, r²SCAN+rVV10 was off by 0.38 eV on average (70% of their mean size), and too low in 16. On the same structures the error was 0.30 eV (55%) in rev-vdW-DF2, 0.28 eV (51%) in RPBE. RPBE has no dispersion term, so can put a state that dispersion binds, as it does a large adsorbed molecule, far too high. The methods' agreement is therefore also counted without it. A value “on a cluster” is a hybrid's on the slab, corrected to the named method on a cluster that is cut from it, and so isn't independent of that hybrid's."], "members": [{"member": "Me", "note": "Its radical was aimed by rule, with no wider search.", "r²SCAN+rVV10": 0.3, "CCSD(T) on a cluster": 0.51, "HSE06-D3(BJ)": 0.42, "rev-vdW-DF2": 0.22, "RPBE": 0.3, "ωB97M-V": 0.5}, {"member": "NMe₂", "note": "Its radical was aimed by rule, with no wider search.", "r²SCAN+rVV10": 0.06, "CCSD(T) on a cluster": 0.36, "HSE06-D3(BJ)": 0.17, "rev-vdW-DF2": 0.04, "RPBE": 0.08, "ωB97M-V": 0.32}], "agreement": {"margin": 0.03, "all methods but CCSD(T) on a cluster and RPBE": {"on_each_member's_sign": {"agree": 2, "disagree": 0}, "on_each_pair's_order": {"agree": 1, "disagree": 0}}, "all methods": {"on_each_member's_sign": {"agree": 2, "disagree": 0}, "on_each_pair's_order": {"agree": 1, "disagree": 0}}, "HSE06-D3(BJ) against r²SCAN+rVV10": {"on_each_member's_sign": {"agree": 2, "disagree": 0}, "on_each_pair's_order": {"agree": 1, "disagree": 0}, "mean_difference": 0.115, "mean_absolute_difference_as_percent_of_the_mean_size": 63.9, "mean_absolute_difference_in_changes_between_members_as_percent_of_their_mean_size": 4.2}, "rev-vdW-DF2 against r²SCAN+rVV10": {"on_each_member's_sign": {"agree": 2, "disagree": 0}, "on_each_pair's_order": {"agree": 1, "disagree": 0}, "mean_difference": -0.05, "mean_absolute_difference_as_percent_of_the_mean_size": 27.8, "mean_absolute_difference_in_changes_between_members_as_percent_of_their_mean_size": 25.0}, "ωB97M-V against r²SCAN+rVV10": {"on_each_member's_sign": {"agree": 2, "disagree": 0}, "on_each_pair's_order": {"agree": 1, "disagree": 0}, "mean_difference": 0.23, "mean_absolute_difference_as_percent_of_the_mean_size": 127.8, "mean_absolute_difference_in_changes_between_members_as_percent_of_their_mean_size": 25.0}, "CCSD(T) on a cluster against r²SCAN+rVV10": {"on_each_member's_sign": {"agree": 2, "disagree": 0}, "on_each_pair's_order": {"agree": 1, "disagree": 0}, "mean_difference": 0.255, "mean_absolute_difference_as_percent_of_the_mean_size": 141.7, "mean_absolute_difference_in_changes_between_members_as_percent_of_their_mean_size": 37.5}, "RPBE against r²SCAN+rVV10": {"on_each_member's_sign": {"agree": 2, "disagree": 0}, "on_each_pair's_order": {"agree": 1, "disagree": 0}, "mean_difference": 0.01, "mean_absolute_difference_as_percent_of_the_mean_size": 5.6, "mean_absolute_difference_in_changes_between_members_as_percent_of_their_mean_size": 8.3}}}, {"quantity": "the saddle's energy from the gas, in eV", "methods_and_checks": ["Plane-wave PAW DFT on slabs in the DFT code, with no zero-point terms. A learned potential proposed the structures, r²SCAN+rVV10 converged them, and any other method is a single point on those. This sort of step hasn't been checked against measurements. Where 17 of our saddles' energies from the gas were set against experiments, mostly for small molecules on silicon and metals, r²SCAN+rVV10 was off by 0.38 eV on average (70% of their mean size), and too low in 16. On the same structures the error was 0.30 eV (55%) in rev-vdW-DF2, 0.28 eV (51%) in RPBE. RPBE has no dispersion term, so can put a state that dispersion binds, as it does a large adsorbed molecule, far too high. The methods' agreement is therefore also counted without it. A value “on a cluster” is a hybrid's on the slab, corrected to the named method on a cluster that is cut from it, and so isn't independent of that hybrid's."], "members": [{"member": "Me", "note": "Its radical was aimed by rule, with no wider search.", "r²SCAN+rVV10": 0.2, "CCSD(T) on a cluster": 0.51, "HSE06-D3(BJ)": 0.36, "rev-vdW-DF2": 0.13, "RPBE": 0.3, "ωB97M-V": 0.5}, {"member": "NMe₂", "note": "Its radical was aimed by rule, with no wider search.", "r²SCAN+rVV10": 0.01, "CCSD(T) on a cluster": 0.36, "HSE06-D3(BJ)": 0.17, "rev-vdW-DF2": -0.07, "RPBE": 0.07, "ωB97M-V": 0.32}], "agreement": {"margin": 0.03, "all methods but CCSD(T) on a cluster and RPBE": {"on_each_member's_sign": {"agree": 1, "disagree": 1}, "on_each_pair's_order": {"agree": 1, "disagree": 0}}, "all methods": {"on_each_member's_sign": {"agree": 1, "disagree": 1}, "on_each_pair's_order": {"agree": 1, "disagree": 0}}, "HSE06-D3(BJ) against r²SCAN+rVV10": {"on_each_member's_sign": {"agree": 1, "disagree": 0, "too_close_to_tell": 1}, "on_each_pair's_order": {"agree": 1, "disagree": 0}, "mean_difference": 0.16, "mean_absolute_difference_as_percent_of_the_mean_size": 152.4, "mean_absolute_difference_in_changes_between_members_as_percent_of_their_mean_size": 0.0}, "rev-vdW-DF2 against r²SCAN+rVV10": {"on_each_member's_sign": {"agree": 1, "disagree": 0, "too_close_to_tell": 1}, "on_each_pair's_order": {"agree": 1, "disagree": 0}, "mean_difference": -0.075, "mean_absolute_difference_as_percent_of_the_mean_size": 71.4, "mean_absolute_difference_in_changes_between_members_as_percent_of_their_mean_size": 5.3}, "ωB97M-V against r²SCAN+rVV10": {"on_each_member's_sign": {"agree": 1, "disagree": 0, "too_close_to_tell": 1}, "on_each_pair's_order": {"agree": 1, "disagree": 0}, "mean_difference": 0.305, "mean_absolute_difference_as_percent_of_the_mean_size": 290.5, "mean_absolute_difference_in_changes_between_members_as_percent_of_their_mean_size": 5.3}, "CCSD(T) on a cluster against r²SCAN+rVV10": {"on_each_member's_sign": {"agree": 1, "disagree": 0, "too_close_to_tell": 1}, "on_each_pair's_order": {"agree": 1, "disagree": 0}, "mean_difference": 0.33, "mean_absolute_difference_as_percent_of_the_mean_size": 314.3, "mean_absolute_difference_in_changes_between_members_as_percent_of_their_mean_size": 21.1}, "RPBE against r²SCAN+rVV10": {"on_each_member's_sign": {"agree": 1, "disagree": 0, "too_close_to_tell": 1}, "on_each_pair's_order": {"agree": 1, "disagree": 0}, "mean_difference": 0.08, "mean_absolute_difference_as_percent_of_the_mean_size": 76.2, "mean_absolute_difference_in_changes_between_members_as_percent_of_their_mean_size": 21.1}}}, {"quantity": "the adsorption energy, in eV", "methods_and_checks": ["Plane-wave PAW DFT on slabs in the DFT code, with no zero-point terms. A learned potential proposed the structures, r²SCAN+rVV10 converged them, and any other method is a single point on those. This sort of step hasn't been checked against measurements. Where 17 of our saddles' energies from the gas were set against experiments, mostly for small molecules on silicon and metals, r²SCAN+rVV10 was off by 0.38 eV on average (70% of their mean size), and too low in 16. On the same structures the error was 0.30 eV (55%) in rev-vdW-DF2, 0.28 eV (51%) in RPBE. RPBE has no dispersion term, so can put a state that dispersion binds, as it does a large adsorbed molecule, far too high. The methods' agreement is therefore also counted without it. A value “on a cluster” is a hybrid's on the slab, corrected to the named method on a cluster that is cut from it, and so isn't independent of that hybrid's."], "members": [{"member": "Me", "note": "Its radical was aimed by rule, with no wider search.", "r²SCAN+rVV10": -0.1, "CCSD(T) on a cluster": 0.0, "HSE06-D3(BJ)": -0.05, "rev-vdW-DF2": -0.09, "RPBE": 0.08, "ωB97M-V": 0.02}, {"member": "NMe₂", "note": "Its radical was aimed by rule, with no wider search.", "r²SCAN+rVV10": -0.05, "CCSD(T) on a cluster": 0.09, "HSE06-D3(BJ)": 0.04, "rev-vdW-DF2": -0.07, "RPBE": 0.08, "ωB97M-V": 0.13}], "agreement": {"margin": 0.03, "all methods but CCSD(T) on a cluster and RPBE": {"on_each_member's_sign": {"agree": 0, "disagree": 1, "too_close_to_tell": 1}, "on_each_pair's_order": {"agree": 0, "disagree": 0, "too_close_to_tell": 1}}, "all methods": {"on_each_member's_sign": {"agree": 0, "disagree": 2}, "on_each_pair's_order": {"agree": 0, "disagree": 0, "too_close_to_tell": 1}}, "HSE06-D3(BJ) against r²SCAN+rVV10": {"on_each_member's_sign": {"agree": 1, "disagree": 1}, "on_each_pair's_order": {"agree": 1, "disagree": 0}, "mean_difference": 0.07, "mean_absolute_difference_as_percent_of_the_mean_size": 93.3, "mean_absolute_difference_in_changes_between_members_as_percent_of_their_mean_size": 80.0}, "rev-vdW-DF2 against r²SCAN+rVV10": {"on_each_member's_sign": {"agree": 2, "disagree": 0}, "on_each_pair's_order": {"agree": 0, "disagree": 0, "too_close_to_tell": 1}, "mean_difference": -0.005, "mean_absolute_difference_as_percent_of_the_mean_size": 20.0, "mean_absolute_difference_in_changes_between_members_as_percent_of_their_mean_size": 60.0}, "ωB97M-V against r²SCAN+rVV10": {"on_each_member's_sign": {"agree": 0, "disagree": 1, "too_close_to_tell": 1}, "on_each_pair's_order": {"agree": 1, "disagree": 0}, "mean_difference": 0.15, "mean_absolute_difference_as_percent_of_the_mean_size": 200.0, "mean_absolute_difference_in_changes_between_members_as_percent_of_their_mean_size": 120.0}, "CCSD(T) on a cluster against r²SCAN+rVV10": {"on_each_member's_sign": {"agree": 0, "disagree": 1, "too_close_to_tell": 1}, "on_each_pair's_order": {"agree": 1, "disagree": 0}, "mean_absolute_difference_as_percent_of_the_mean_size": 160.0, "mean_absolute_difference_in_changes_between_members_as_percent_of_their_mean_size": 80.0}, "RPBE against r²SCAN+rVV10": {"on_each_member's_sign": {"agree": 0, "disagree": 2}, "on_each_pair's_order": {"agree": 0, "disagree": 0, "too_close_to_tell": 1}, "mean_difference": 0.155, "mean_absolute_difference_as_percent_of_the_mean_size": 206.7, "mean_absolute_difference_in_changes_between_members_as_percent_of_their_mean_size": 100.0}}}, {"quantity": "the reaction energy, in eV", "methods_and_checks": ["Plane-wave PAW DFT on slabs in the DFT code, with no zero-point terms. A learned potential proposed the structures, r²SCAN+rVV10 converged them, and any other method is a single point on those. This sort of step hasn't been checked against measurements. Where 17 of our saddles' energies from the gas were set against experiments, mostly for small molecules on silicon and metals, r²SCAN+rVV10 was off by 0.38 eV on average (70% of their mean size), and too low in 16. On the same structures the error was 0.30 eV (55%) in rev-vdW-DF2, 0.28 eV (51%) in RPBE. RPBE has no dispersion term, so can put a state that dispersion binds, as it does a large adsorbed molecule, far too high. The methods' agreement is therefore also counted without it. A value “on a cluster” is a hybrid's on the slab, corrected to the named method on a cluster that is cut from it, and so isn't independent of that hybrid's."], "members": [{"member": "Me", "note": "Its radical was aimed by rule, with no wider search.", "r²SCAN+rVV10": -0.15, "CCSD(T) on a cluster": -0.04, "HSE06-D3(BJ)": 0.05, "rev-vdW-DF2": -0.16, "RPBE": -0.13, "ωB97M-V": 0.02}, {"member": "NMe₂", "note": "Its radical was aimed by rule, with no wider search.", "r²SCAN+rVV10": -0.46, "CCSD(T) on a cluster": -0.34, "HSE06-D3(BJ)": -0.29, "rev-vdW-DF2": -0.51, "RPBE": -0.51, "ωB97M-V": -0.35}], "agreement": {"margin": 0.03, "all methods but CCSD(T) on a cluster and RPBE": {"on_each_member's_sign": {"agree": 1, "disagree": 1}, "on_each_pair's_order": {"agree": 1, "disagree": 0}}, "all methods": {"on_each_member's_sign": {"agree": 1, "disagree": 1}, "on_each_pair's_order": {"agree": 1, "disagree": 0}}, "HSE06-D3(BJ) against r²SCAN+rVV10": {"on_each_member's_sign": {"agree": 1, "disagree": 1}, "on_each_pair's_order": {"agree": 1, "disagree": 0}, "mean_difference": 0.185, "mean_absolute_difference_as_percent_of_the_mean_size": 60.7, "mean_absolute_difference_in_changes_between_members_as_percent_of_their_mean_size": 9.7}, "rev-vdW-DF2 against r²SCAN+rVV10": {"on_each_member's_sign": {"agree": 2, "disagree": 0}, "on_each_pair's_order": {"agree": 1, "disagree": 0}, "mean_difference": -0.03, "mean_absolute_difference_as_percent_of_the_mean_size": 9.8, "mean_absolute_difference_in_changes_between_members_as_percent_of_their_mean_size": 12.9}, "ωB97M-V against r²SCAN+rVV10": {"on_each_member's_sign": {"agree": 1, "disagree": 0, "too_close_to_tell": 1}, "on_each_pair's_order": {"agree": 1, "disagree": 0}, "mean_difference": 0.14, "mean_absolute_difference_as_percent_of_the_mean_size": 45.9, "mean_absolute_difference_in_changes_between_members_as_percent_of_their_mean_size": 19.4}, "CCSD(T) on a cluster against r²SCAN+rVV10": {"on_each_member's_sign": {"agree": 2, "disagree": 0}, "on_each_pair's_order": {"agree": 1, "disagree": 0}, "mean_difference": 0.115, "mean_absolute_difference_as_percent_of_the_mean_size": 37.7, "mean_absolute_difference_in_changes_between_members_as_percent_of_their_mean_size": 3.2}, "RPBE against r²SCAN+rVV10": {"on_each_member's_sign": {"agree": 2, "disagree": 0}, "on_each_pair's_order": {"agree": 1, "disagree": 0}, "mean_difference": -0.015, "mean_absolute_difference_as_percent_of_the_mean_size": 11.5, "mean_absolute_difference_in_changes_between_members_as_percent_of_their_mean_size": 22.6}}}]}